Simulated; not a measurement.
{"formula": "Hf3VS8", "space_group": "C2/m", "property": "magnetic moments under pressure", "method": {"name": "r²SCAN+rVV10, from cells of slightly less and more volume with the shape and atoms relaxed, at 0 K", "program": "dft", "known_error": "In our tests of r²SCAN on three strongly magnetic metals, the net moment's fall with pressure was within 12% of the measured one in two of them, but three times too small in YFe₂, and in 29 crystals whose d ln m/d ln V was 1 or more, another meta-GGA found no magnetic order in half, and typically differed by a factor of two in the rest."}, "notes": ["Its molecules, chains or layers are only weakly bound to one another, so the modulus, and any slope per GPa, is rough.", "The values leave out spin–orbit coupling.", "The remaining notes are on the crystal's structure and ground state.", "r²SCAN+rVV10 can give a metal moments that are too large, or that the real one lacks, and can choose the wrong order."], "caution": "Some of these results are doubtful; see the notes after them.", "values": {"log_moment_slope_with_log_volume": -0.09, "hydrostatic_bulk_modulus_GPa": 29.0}, "structure": {"cell": {"a": 12.325, "b": 7.121, "c": 7.266, "beta": 124.7}, "sites": [["Hf", "2a", 0, 0, 0], ["Hf", "4e", 0.25, 0.25, 0], ["V", "2b", 0, 0.5, 0], ["S", "4i", 0.2491, 0, 0.2451], ["S", "4i", 0.26, 0, 0.7616], ["S", "8j", 0.0001, 0.2606, 0.7636]], "relaxed_in": "r²SCAN+rVV10", "starting_structure": "a calculated one from the Alexandria database"}, "ground_state": {"method": "r²SCAN+rVV10", "program": "dft", "energy_above_hull_meV_per_atom": 67, "magnetic_order": "ferromagnetic", "kind_of_order_is_decided_in_this_method": false}, "notes_on_the_results": {"notes": ["With 2% less and more volume (steps of 0.02 in ln V), and the shape and atoms relaxed, in the same magnetic order, the pressure changes by +0.65 and −0.51 GPa, which is a bulk modulus of 29.0 GPa. Each 1% of volume changes a by 0.13%, b by 0.12% and c by 0.56%, and the angles too.", "The integral of the spin density's size, which is 0.14 μB per atom, changes by +0.24% when squeezed and by −0.11% when stretched, so d ln m/d ln V is −0.09. The net moment changes by +0.001 and 0.000 μB per formula unit.", "Its elastic constants didn't settle whether the structure is mechanically stable, and these results are for it with its symmetry kept.", "The remaining notes are on the crystal's structure and ground state.", "The crystal's structure is within 0.1 Å of space group R-3m.", "The magnetic order is undecided, since the lowest states are too close to rank with confidence.", "The ground state's bands, in r²SCAN+rVV10, touch or overlap only slightly, and that functional can close a real gap."]}, "run_times": {"this_property": ["r²SCAN+rVV10 relaxation in a fixed cell, 9 runs (12 atoms, 7×7×7 k-mesh, spin-polarised): from 41 s (1 step) to 2.3 min (4 steps) on 16 vCPUs (Intel Xeon), summing to 14 min."]}}